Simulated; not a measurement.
{"formula": "Rb2AgSb", "space_group": "Cmcm", "property": "phonon spectrum", "method": {"name": "harmonic phonons by finite displacements in r²SCAN+rVV10", "program": "The DFT code for the forces and phonopy 4.13 for the interpolation, with our own scripts for the force constants and sums", "known_error": "In our tests of r²SCAN on insulators without moments, the highest optical frequency at Γ, without any longitudinal shift, was typically 1.3% from the measured one (91 crystals) and the entropy at 298 K 1.2% (62), with nine in ten within about 6 and 4%, but one soft polar mode was 30% too low."}, "notes": ["The force constants are from frozen waves at 6 distinct wavevectors, on a superlattice that is at least 12 Å across.", "The LO–TO splitting is from Born charges and ε∞ found by perturbation theory with r²SCAN.", "The optical frequencies at Γ are without the shift of the longitudinal modes.", "The sums over the modes are given whether or not the crystal survives to each temperature, and leave out anharmonicity and thermal expansion.", "An instability between the calculated wavevectors could be missed, as could a weak one to a uniform strain.", "The Debye temperature is that of a Debye spectrum with the same mean frequency, and can lie far from the usual one, which rests on the sound waves.", "A negative frequency is an imaginary one.", "Wavevectors q are in the reciprocal axes of the conventional cell.", "The values leave out spin–orbit coupling.", "The remaining notes are on the crystal's structure and ground state.", "The gap in r²SCAN+rVV10 is typically 20 to 30% too narrow, by our tests."], "caution": "Some of these results are doubtful; see the notes after them.", "structure": {"cell": {"a": 10.888, "b": 8.404, "c": 6.443}, "sites": [["Rb", "8g", 0.17, 0.3505, 0.25], ["Ag", "4a", 0, 0, 0], ["Sb", "4c", 0, 0.7433, 0.25]], "relaxed_in": "r²SCAN+rVV10", "starting_structure": "a calculated one, made by putting other elements into a structure from the Materials Project or the Crystallography Open Database and relaxing it with the learned potential PET-OMat"}, "values": {"has_imaginary_modes": false, "highest_frequency_cm-1": 198, "optical_frequencies_at_gamma_cm-1": [44, 47, 55, 56, 56, 57, 62, 62, 64, 65, 68, 70, 78, 84, 89, 90, 98, 115, 137, 170, 192], "highest_longitudinal_frequency_at_gamma_cm-1": 198, "frequencies_at_zone_boundary_cm-1": {"q = (1, 0, 0)": [18, 25, 27, 43, 45, 48, 49, 54, 56, 61, 64, 69, 71, 73, 77, 81, 88, 88, 90, 99, 114, 137, 170, 192], "q = (1/2, 1/2, 1/2)": [28, 28, 45, 45, 47, 47, 52, 52, 58, 58, 62, 62, 66, 66, 70, 70, 84, 84, 102, 102, 126, 126, 183, 183], "q = (0, 0, 1/2)": [31, 31, 39, 39, 47, 47, 49, 49, 57, 57, 60, 60, 68, 68, 73, 73, 91, 91, 98, 98, 125, 125, 185, 185], "q = (1/2, 1/2, 0)": [32, 33, 42, 43, 44, 49, 54, 54, 56, 56, 62, 64, 66, 66, 74, 76, 81, 84, 99, 104, 113, 138, 170, 196], "q = (1, 0, 1/2)": [41, 41, 42, 42, 49, 49, 54, 54, 57, 57, 58, 58, 66, 66, 76, 76, 90, 90, 92, 92, 123, 123, 184, 184]}, "dispersion_cm-1": {"(ζ, 0, 0)": {"ζ = 0": [0, 0, 0, 44, 47, 55, 56, 57, 58, 62, 62, 64, 65, 70, 72, 78, 84, 89, 90, 113, 115, 137, 170, 192], "ζ = 1/4*": [6, 9, 22, 43, 49, 54, 55, 55, 60, 60, 63, 64, 65, 72, 72, 76, 79, 87, 94, 113, 115, 137, 170, 192], "ζ = 1/2*": [14, 17, 38, 38, 46, 55, 55, 56, 59, 62, 64, 66, 66, 72, 73, 75, 79, 80, 97, 111, 114, 137, 170, 192], "ζ = 3/4*": [21, 24, 26, 43, 45, 51, 52, 54, 55, 61, 64, 70, 72, 72, 76, 79, 80, 81, 94, 106, 114, 137, 170, 192], "ζ = 1": [18, 25, 27, 43, 45, 48, 49, 54, 56, 61, 64, 69, 71, 73, 77, 81, 88, 88, 90, 99, 114, 137, 170, 192]}, "(0, ζ, 0)": {"ζ = 0": [0, 0, 0, 46, 47, 55, 56, 56, 57, 62, 64, 65, 68, 70, 78, 78, 85, 89, 90, 98, 115, 137, 170, 198], "ζ = 1/4*": [-6, 18, 27, 44, 47, 50, 55, 58, 59, 60, 61, 67, 68, 70, 71, 82, 84, 89, 94, 98, 114, 138, 170, 198], "ζ = 1/2*": [7, 33, 41, 42, 46, 51, 52, 53, 54, 56, 60, 66, 67, 67, 76, 84, 87, 87, 94, 96, 113, 138, 170, 196], "ζ = 3/4*": [16, 32, 34, 41, 44, 49, 52, 54, 55, 56, 65, 66, 68, 72, 80, 80, 88, 88, 92, 97, 113, 137, 170, 193], "ζ = 1": [18, 25, 27, 43, 45, 48, 49, 54, 56, 61, 64, 69, 71, 73, 77, 81, 88, 88, 90, 99, 114, 137, 170, 192]}, "(0, 0, ζ)": {"ζ = 0": [0, 0, 0, 44, 47, 55, 56, 56, 57, 62, 63, 64, 65, 68, 78, 79, 84, 89, 90, 98, 115, 137, 177, 192], "ζ = 1/8*": [8, 13, 16, 43, 46, 54, 55, 56, 56, 61, 63, 63, 64, 70, 76, 80, 85, 91, 91, 98, 115, 136, 178, 192], "ζ = 1/4*": [16, 25, 29, 41, 43, 52, 52, 54, 55, 60, 61, 63, 64, 71, 71, 82, 87, 93, 93, 98, 115, 134, 180, 190], "ζ = 3/8*": [23, 35, 37, 37, 41, 50, 50, 52, 56, 59, 59, 61, 66, 69, 70, 80, 89, 92, 96, 98, 119, 130, 182, 188], "ζ = 1/2": [31, 31, 39, 39, 47, 47, 49, 49, 57, 57, 60, 60, 68, 68, 73, 73, 91, 91, 98, 98, 125, 125, 185, 185]}}, "density_of_states": {"bin_width_cm-1": 10, "percent_of_modes": [0, 1, 4, 7, 11, 19, 14, 11, 7, 6, 3, 3, 2, 3, 0, 0, 0, 3, 3, 2]}, "mean_frequency_cm-1": 77, "mean_frequency_by_element_cm-1": {"Rb": 66, "Ag": 79, "Sb": 97}, "debye_temperature_of_the_mean_frequency_K": 147, "widest_gap_cm-1": 32, "branch_groups": [{"branches": 22, "range_cm-1": [0, 138], "kinetic_energy_percent": {"Rb": 55, "Sb": 24, "Ag": 22}}, {"branches": 2, "range_cm-1": [170, 198], "kinetic_energy_percent": {"Ag": 63, "Sb": 36}}], "zero_point_energy_meV_per_atom": 14.3, "vibrational_free_energy_meV_per_atom": {"50 K": 12, "100 K": 1, "200 K": -37, "298 K": -86, "600 K": -282, "1000 K": -603}, "vibrational_entropy_J_per_K_mol_atoms": {"50 K": 13.4, "100 K": 27.2, "200 K": 43.4, "298 K": 53.1, "600 K": 70.4, "1000 K": 83.1}, "isochoric_heat_capacity_J_per_K_mol_atoms": {"50 K": 17.0, "100 K": 22.2, "200 K": 24.2, "298 K": 24.6, "600 K": 24.9, "1000 K": 24.9}, "isochoric_specific_heat_at_298_K_J_per_g_K": 0.245, "mean_on_site_force_constant_N_per_m": {"Rb": 24, "Ag": 59, "Sb": 83}, "rms_displacement_along_one_axis_at_298_K_Å": null, "rms_displacement_along_one_axis_at_0_K_Å": null, "rms_displacement_by_axis_at_298_K_Å": null}, "ground_state": {"method": "r²SCAN+rVV10", "program": "dft", "energy_above_hull_meV_per_atom": 0, "magnetic_order": "none"}, "notes_on_the_results": {"notes": ["No mode is imaginary at the wavevectors that were calculated. Between them the interpolation dips to 6i cm⁻¹ in a few modes, which is probably its own error. Calculated directly at q = (0, 1/3, 0), where it gave 6i, the lowest mode is 10 cm⁻¹.", "The zone's boundary is listed only where a wave doubles the cell. The softest mode there has 68% of its kinetic energy on Rb and 32% on Sb. Rb moves furthest.", "The displacements are unsettled and may be far off, and the sums at 50 to 200 K are less sure than the rest, since they rest on the longest waves, which the interpolation makes too soft.", "The dispersion's lines are in the reciprocal axes of the conventional cell, and run from Γ up to the wave that doubles the primitive cell. A point with * is interpolated, which is least sure for the lowest branches, and can make a real mode imaginary. At ζ = 0 the longitudinal modes have their shift for that direction. Here the interpolation may well make the lowest modes too soft."]}, "run_times": {"this_property": ["r²SCAN+rVV10 single point, 2 runs (8 atoms): 34 s (108 k-points) and 37 s (128 k-points) on 4 vCPUs (Intel Xeon).", "r²SCAN+rVV10 single point, 42 runs: from 7 s (8 atoms, 128 k-points) to 3.4 min (48 atoms, 18 k-points) on 16 vCPUs, summing to 29 min.", "r²SCAN DFPT permittivity and Born charges with their ground state (8 atoms, 75 k-points, further k-points of its own for the field's response): 38 s on 16 vCPUs (Intel Xeon).", "phonopy, phonon spectrum and thermal properties from given force constants (8 atoms): 2 s on 4 vCPUs (Intel Xeon).", "phonopy, phonon density of states from given force constants (8 atoms): 1 s on 4 vCPUs (Intel Xeon).", "phonopy, phonon dispersion from given force constants (8 atoms): 1 s on 4 vCPUs (Intel Xeon).", "Together these used 8.1 vCPU-hours."]}}